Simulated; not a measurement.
{"formula": "Mg6GaSn", "space_group": "P4/mmm", "property": "relaxed structure and formation energy", "method": {"name": "r²SCAN", "program": "dft", "known_error": "On alloys and other crystals with few anions or none in our tests, it missed measured formation enthalpies by 0.05 eV per atom and volumes by 1.5% on average. Its competing phases and elements may have used any of our builds. Put on one zero, their energies agreed within 0.13 meV per atom in nine of ten, but about one magnetic run in fifty ended in another state."}, "notes": ["A learned potential took the relaxation's first steps, and DFT finished it. No distortion of lower symmetry was looked for, except any that an order of spins or orbitals brings, so the crystal may be unstable against one.", "The values with spin–orbit coupling rest on a further run, with no atom moved. All the others leave it out.", "The hull is built from a list of measured and predicted phases of these elements, in the same method. Most of those were relaxed by a learned potential and then loosely by DFT, which in a few left the potential's cell as it was.", "The states at the Fermi level are averaged over about 0.1 eV.", "A label such as Mg1 counts that element's sites, in the structure's order.", "The formation energy is relative to hcp Mg, α-Ga and grey Sn.", "r²SCAN puts grey tin, the reference for Sn, about 0.1 eV per atom too far below white tin, the metal (against the real difference in Mehl et al., arXiv:2010.07168). So a metal's formation energy can be about 0.1 eV too high for each Sn atom, as our fit to measured intermetallics also finds, with a wide scatter. That changes its energy above the hull only where elemental Sn is a competing phase."], "values": {"formation_energy_eV_per_atom": -0.112, "energy_above_hull_meV_per_atom": 48, "cohesive_energy_eV_per_atom": 2.16, "band_gap_eV": 0.0, "states_at_fermi_level_per_eV_per_atom": 0.35, "unenhanced_sommerfeld_coefficient_mJ_per_K2_per_mol_of_atoms": 0.83, "density_g_per_cm3": 3.28, "volume_Å3_per_atom": 21.18, "magnetic_order": "none", "formation_energy_with_spin_orbit_eV_per_atom": -0.112, "band_gap_with_spin_orbit_eV": 0.0, "states_at_fermi_level_with_spin_orbit_per_eV_per_atom": 0.35, "dimensions_of_bonding": 3, "is_polar": false, "nearest_neighbours_Å": {"Mg–Ga": 3.04, "Mg–Mg": 3.04, "Mg–Sn": 3.1}, "neighbours": {"Mg1": "8 Mg at 3.04 Å and 4 Ga at 3.10 Å [cuboctahedron]", "Mg2": "4 Sn at 3.10 Å and 8 Mg at 3.17 Å", "Mg3": "8 Mg (2 at 3.04, 4 at 3.10 and 2 at 3.17 Å), 2 Ga at 3.04 Å and 2 Sn at 3.17 Å [cuboctahedron]", "Ga": "12 Mg (8 at 3.04 and 4 at 3.10 Å) [cuboctahedron]", "Sn": "12 Mg (4 at 3.10 and 8 at 3.17 Å) [cuboctahedron]"}, "lowest_mixture_of_other_formulas": [{"formula": "Mg5Ga2", "space_group": "Ibam", "share_of_atoms": 0.438, "formation_energy_eV_per_atom": -0.142, "structure_is_from": "the Materials Project"}, {"formula": "Mg2Sn", "space_group": "Fm-3m", "share_of_atoms": 0.375, "formation_energy_eV_per_atom": -0.26, "structure_is_from": "the Materials Project"}, {"formula": "Mg", "share_of_atoms": 0.188}], "energy_above_that_mixture_meV_per_atom": 48}, "structure": {"cell": {"a": 4.39, "c": 8.792}, "sites": [["Mg", "1a", 0, 0, 0], ["Mg", "1b", 0, 0, 0.5], ["Mg", "4i", 0, 0.5, 0.2399], ["Ga", "1c", 0.5, 0.5, 0], ["Sn", "1d", 0.5, 0.5, 0.5]], "relaxed_in": "r²SCAN", "before_relaxation": {"source": "a calculated one from the Alexandria database", "space_group": "P4/mmm", "cell": {"a": 4.428, "c": 8.837}, "sites": [["Mg", "1a", 0, 0, 0], ["Mg", "1b", 0, 0, 0.5], ["Mg", "4i", 0, 0.5, 0.2412], ["Ga", "1c", 0.5, 0.5, 0], ["Sn", "1d", 0.5, 0.5, 0.5]]}}, "notes_on_the_results": {"notes": ["Learned potentials relaxed some other structures of this formula and put them higher, and DFT didn't calculate them. The nearest is in space group Amm2, and is estimated to lie about 60 meV per atom higher.", "The relaxed crystal is itself among the listed phases, one from Alexandria.", "No moments survive from a start with parallel spins."]}, "run_times": {"relaxation_and_ground_state": ["The learned potential PET-MAD, first guess at the structure, which DFT may not use (8 atoms): 14 s on 4 vCPUs (Intel Xeon).", "r²SCAN single point, 4 runs (8 atoms): from 7 s (192 k-points, light settings) to 12 s (64 k-points, spin-polarised) on 4 vCPUs (AMD EPYC), summing to 41 s.", "r²SCAN relaxation (8 atoms, 216 k-points, 4 steps): 14 s on 4 vCPUs (AMD EPYC).", "r²SCAN single point with band energies (8 atoms, 294 k-points, bands at 144 k-points): 6 s on 16 vCPUs (AMD EPYC).", "r²SCAN single point with density of states (8 atoms, 128 k-points, 1,024-point k-mesh for the density of states): 14 s on 4 vCPUs (AMD EPYC).", "r²SCAN+SOC single point with density of states (8 atoms, 128 k-points, 1,024-point k-mesh for the density of states): 14 s on 16 vCPUs (AMD EPYC).", "Together these used 11 vCPU-minutes."]}}